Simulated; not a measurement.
{"formula": "YbTe", "space_group": "Fm-3m", "property": "relaxed structure and ground state", "method": {"name": "vdW-DF3-opt2", "program": "VASP 6.6.1", "in_general": "The crystal is relaxed with density functional theory in VASP, a plane-wave PAW code, using vdW-DF3-opt2, a nonlocal van der Waals functional, with spin. DFT starts from a learned potential's guess (PET-MAD or PET-OMat) where that lies near the starting structure, and from the starting structure too where the guess goes far. A few collinear magnetic orders are tried wherever a moment survives, and the relaxation keeps the starting symmetry unless such an order lowers it. All this is at 0 K, for perfectly ordered crystals, without zero-point energy, spin–orbit coupling or a Hubbard U. VASP gives the energies, forces and stresses, and our own optimiser moves the atoms and the cell, with the stress corrected for the finite cutoff."}, "caution": "Some of these results are doubtful; see the notes after them.", "values": {"volume_Å3_per_atom": 30.02, "density_g_per_cm3": 8.32, "formation_energy_eV_per_atom": -1.552, "band_gap_eV": 0.0, "magnetic_order": "none"}, "structure": {"cell": {"a": 6.216}, "sites": [["Yb", "4a", 0, 0, 0], ["Te", "4b", 0.5, 0.5, 0.5]], "relaxed_in": "vdW-DF3-opt2", "starting_structure": "a measured one from the Crystallography Open Database", "before_relaxation": {"space_group": "Fm-3m", "cell": {"a": 6.366}, "sites": [["Yb", "4a", 0, 0, 0], ["Te", "4b", 0.5, 0.5, 0.5]]}}, "measured": ["Measured at an unlisted temperature: a = 6.366 Å (Colloques Internationaux du Centre National de la Recherche Scientifique 157, 397, 1967; COD 1540129). The relaxed volume is 6.9% smaller."], "notes_on_the_results": {"notes": ["Relaxed YbTe: space group Fm-3m, 2 atoms in the primitive cell, 30.02 Å³ per atom, 8.32 g/cm³", "Neighbours: Yb has 6 Te at 3.11 Å [YbTe₆ octahedron]. Te has 6 Yb at 3.11 Å.", "Formation energy: −1.552 eV per atom, from fcc Yb (space group Fm-3m) and trigonal Te (space group P3_121).", "Magnetism: no moments. No lower state came from starting with parallel spins.", "Band gap (vdW-DF3-opt2): none, as the valence and conduction bands overlap, by at least 0.19 eV. The density of states at the Fermi level, averaged over about 0.1 eV, is 0.47 per eV per atom. But vdW-DF3-opt2 puts ytterbium's filled 4f states too high, which often closes a gap. The electrons here nearly fill whole bands, so the real crystal may well be a semiconductor."], "on_the_method": {"caveats": ["The density of states at the Fermi level, averaged over about 0.1 eV, is 0.47 per eV per atom. But vdW-DF3-opt2 puts ytterbium's filled 4f states too high, which often closes a gap."]}}, "run_times": {"this_calculation": ["VASP, vdW-DF3-opt2 single point, 3 runs (2 atoms, light settings): from 15 s (9×9×9 k-mesh) to 35 s (9×9×9 k-mesh, spin-polarised) on 16 vCPUs (AMD EPYC), summing to 74 s.", "The learned potential PET-OMat, finite-difference Hessian to precondition DFT's relaxation, 2 runs (2 atoms): 7 to 9 s each on 4 vCPUs (AMD EPYC).", "VASP, vdW-DF3-opt2 relaxation, 2 runs (2 atoms, 4 steps): 94 s (9×9×9 k-mesh) and 1.8 min (12×12×12 k-mesh) on 16 vCPUs (AMD EPYC).", "VASP, vdW-DF3-opt2 single point with band energies (2 atoms, 9×9×9 k-mesh, bands at 72 k-points): 35 s on 16 vCPUs (AMD EPYC).", "Together these used 84 vCPU-minutes."]}}